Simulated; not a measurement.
{"formula": "CuFe2O4", "space_group": "P4_122", "property": "magnetic ground state among collinear orders", "method": {"name": "r²SCAN+U (U = 2.5 eV on Fe)", "program": "dft", "known_error": "On oxides and halides with a U in our tests, it told rightly whether a magnet has a net moment or is an antiferromagnet in 158 of 184, missed measured ordered moments by 0.3 μB on average, and gave an order to 10 of 11 that really have none. Its competing phases and elements may have used any of our builds. Put on one zero, their energies agreed within 0.13 meV per atom in nine of ten, but about one magnetic run in fifty ended in another state."}, "notes": ["The moments are spins alone, and a site's is that within a sphere whose radius is about 0.4 of its atom's shortest bond.", "A label such as Fe1 counts that element's sites, in the structure's order.", "r²SCAN binds monovalent Cu in oxides too weakly against divalent Cu and the metal, by about 0.1 eV for each Cu atom in our test against measurement. So it makes Cu₂O unstable against CuO and Cu, though the real one is stable."], "caution": "Some of these results are doubtful; see the notes after them.", "values": {"magnetic_order": "ferrimagnetic", "kind_of_order_is_decided_in_this_method": true, "net_moment_μB_per_formula_unit": 1.0, "magnetisation_T": 0.16, "site_moments_μB": {"Cu": 0.63, "Fe1": 3.89, "Fe2": -3.69, "O1": 0.03, "O2": 0.11}, "list_of_orders": [{"order": "the ground state's order (spins opposed in none of the Cu–Fe1 pairs at 2.92 Å, none of the Cu–Cu pairs at 3.00 Å and all of the Fe1–Fe2 pairs at 3.41 Å)", "energy_meV_per_magnetic_atom": -174}, {"order": "spins opposed in half of the Cu–Fe1 pairs at 2.92 Å, half of the Cu–Cu pairs at 3.00 Å and all of the Fe1–Fe2 pairs at 3.41 Å", "energy_meV_per_magnetic_atom": -146}, {"order": "spins opposed in 1/4 of the Cu–Fe1 pairs at 2.92 Å, none of the Cu–Cu pairs at 3.00 Å and 3/4 of the Fe1–Fe2 pairs at 3.41 Å", "energy_meV_per_magnetic_atom": -138}, {"order": "spins opposed in all of the Cu–Fe1 pairs at 2.92 Å, none of the Cu–Cu pairs at 3.00 Å and all of the Fe1–Fe2 pairs at 3.41 Å", "energy_meV_per_magnetic_atom": -118}, {"order": "Cu opposed to Fe (spins opposed in all of the Cu–Fe1 pairs at 2.92 Å, none of the Cu–Cu pairs at 3.00 Å and none of the Fe1–Fe2 pairs at 3.41 Å)", "energy_meV_per_magnetic_atom": -29}, {"order": "parallel spins (0.8 μB on Cu)", "energy_meV_per_magnetic_atom": 0}]}, "measured": ["Measured on CuFe2O4 (tetragonal spinel, I41/amd): saturation magnetisation 0.17 T.", "Measured on CuFe2O4 (phase not stated): saturation magnetisation 0.17 T (saturation).", "Measured on CuFe2O4 (inverse spinel): saturation magnetisation 0.17 T.", "Measured on CuFe2O4 (inverse spinel, Fd-3m): saturation moment per atom 0.186 μB.", "Measured on CuFe2O4 (spinel, Fd-3m): saturation moment per atom 0.186 μB (from saturation magnetisation)."], "structure": {"cell": {"a": 5.801, "c": 8.786}, "sites": [["Cu", "4a", 0, 0.2474, 0], ["Fe", "4b", 0.5, 0.2425, 0], ["Fe", "4c", 0.251, 0.251, 0.375], ["O", "8d", 0.0183, 0.2512, 0.7399], ["O", "8d", 0.2523, 0.4869, 0.9906]], "relaxed_in": "r²SCAN+U (U = 2.5 eV on Fe)", "starting_structure": "a calculated one from the Open Quantum Materials Database"}, "ground_state": {"method": "r²SCAN+U", "program": "dft", "energy_above_hull_meV_per_atom": 43}, "notes_on_the_results": {"notes": ["By their coarse meshes of k-points, the list's energies can be several meV off.", "Spins are parallel out to 3.05 Å, and opposed in all of the Fe1–Fe2 pairs at 3.39 Å and in all of the Cu–Fe2 pairs at 3.42 Å.", "This is the lowest state found from 63 collinear starts. The list's distances and energies, per Cu or Fe atom, are from rougher runs with fewer k-points, on the structure relaxed from parallel spins. With the two compared states relaxed and with the full k-points, this state lies 187 meV per Cu or Fe atom below parallel spins. The list leaves out further states, from −135 up.", "The crystal has moments on Cu, which has no U, and in our tests on such compounds the gap in r²SCAN+U was typically a third of HSE06's."]}}